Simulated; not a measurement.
{"formula": "Cu5Au", "space_group": "P-62m", "property": "relaxed structure and formation energy", "method": {"name": "r²SCAN", "program": "dft", "known_error": "On alloys and other crystals with few anions or none in our tests, it missed measured formation enthalpies by 0.05 eV per atom and volumes by 1.5% on average. Its competing phases and elements may have used any of our builds. Put on one zero, their energies agreed within 0.13 meV per atom in nine of ten, but about one magnetic run in fifty ended in another state."}, "notes": ["A learned potential took the relaxation's first steps, and DFT finished it. No distortion of lower symmetry was looked for, except any that an order of spins or orbitals brings, so the crystal may be unstable against one.", "The values with spin–orbit coupling rest on a further run, with no atom moved. All the others leave it out.", "The hull is built from a list of measured and predicted phases of these elements, in the same method. Most of those were relaxed by a learned potential and then loosely by DFT, which in a few left the potential's cell as it was.", "In our tests the cohesive energies of 22 transition metals missed by 0.4 eV per atom on average, and a compound carries its elements' errors in proportion.", "The states at the Fermi level are averaged over about 0.1 eV.", "A label such as Cu1 counts that element's sites, in the structure's order.", "The formation energy is relative to fcc Cu and fcc Au."], "structure": {"cell": {"a": 4.529, "c": 4.243}, "sites": [["Cu", "2c", "1/3", "2/3", 0], ["Cu", "3g", 0.3486, 0, 0.5], ["Au", "1a", 0, 0, 0]], "relaxed_in": "r²SCAN", "before_relaxation": {"source": "a calculated one from the Alexandria database", "space_group": "P-62m", "cell": {"a": 4.592, "c": 4.305}, "sites": [["Cu", "2c", "1/3", "2/3", 0], ["Cu", "3g", 0.3491, 0, 0.5], ["Au", "1a", 0, 0, 0]]}}, "values": {"formation_energy_eV_per_atom": 0.0, "energy_above_hull_meV_per_atom": 28, "cohesive_energy_eV_per_atom": 3.82, "band_gap_eV": 0.0, "states_at_fermi_level_per_eV_per_atom": 0.32, "unenhanced_sommerfeld_coefficient_mJ_per_K2_per_mol_of_atoms": 0.74, "density_g_per_cm3": 11.34, "volume_Å3_per_atom": 12.56, "magnetic_order": "none", "formation_energy_with_spin_orbit_eV_per_atom": -0.008, "band_gap_with_spin_orbit_eV": 0.0, "states_at_fermi_level_with_spin_orbit_per_eV_per_atom": 0.32, "dimensions_of_bonding": 3, "is_polar": false, "nearest_neighbours_Å": {"Cu–Cu": 2.56, "Cu–Au": 2.61}, "neighbours": {"Cu1": "9 Cu (6 at 2.58 and 3 at 2.61 Å) and 3 Au at 2.61 Å [anticuboctahedron]", "Cu2": "10 Cu (4 at 2.56, 4 at 2.58 and 2 at 2.74 Å) and 2 Au at 2.64 Å [anticuboctahedron]", "Au": "12 Cu (6 at 2.61 and 6 at 2.64 Å) [anticuboctahedron]"}, "lowest_mixture_of_other_formulas": [{"formula": "Cu3Au", "space_group": "Pm-3m", "share_of_atoms": 0.667, "formation_energy_eV_per_atom": -0.041, "structure_is_from": "the Materials Project"}, {"formula": "Cu", "share_of_atoms": 0.333}], "energy_above_that_mixture_meV_per_atom": 28}, "notes_on_the_results": {"notes": ["Another structure of this formula, one from Alexandria in space group Cmmm, lies 18 meV per atom below the crystal. That structure has a formation energy of −0.018 eV per atom and 12.5 Å³ per atom, and is listed with 6 atoms in its primitive cell. On its own mesh of k-points, that structure's gap is zero in r²SCAN.", "No lower state came from starting with parallel spins."]}, "run_times": {"relaxation_and_ground_state": ["The learned potential PET-MAD, first guess at the structure, which DFT may not use (6 atoms): 15 s on 4 vCPUs (AMD EPYC).", "r²SCAN single point, 5 runs (6 atoms): from 8 s (576 k-points, light settings) to 17 s (576 k-points, spin-polarised, light settings) on 4 vCPUs, summing to 66 s.", "r²SCAN relaxation (6 atoms, 576 k-points, 5 steps): 13 s on 4 vCPUs (AMD EPYC).", "r²SCAN single point with band energies (6 atoms, 9×9×9 k-mesh, bands at 255 k-points): 13 s on 4 vCPUs (AMD EPYC).", "r²SCAN single point with density of states (6 atoms, 7×7×7 k-mesh, 14×14×14 k-mesh for the density of states): 8 s on 4 vCPUs (AMD EPYC).", "r²SCAN+SOC single point with density of states (6 atoms, 7×7×7 k-mesh, 14×14×14 k-mesh for the density of states): 20 s on 16 vCPUs (Intel Xeon).", "Together these used 13 vCPU-minutes."]}}